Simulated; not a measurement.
{"formula": "Rb2LiNbS4", "space_group": "P-1", "property": "relaxed structure and formation energy", "method": {"name": "r²SCAN+rVV10", "program": "dft", "known_error": "On compounds with a large volume per atom in our tests, it missed measured formation enthalpies by 0.06 eV per atom and volumes by 1.7% on average. Its competing phases and elements may have used any of our builds. Put on one zero, their energies agreed within 0.13 meV per atom in nine of ten, but about one magnetic run in fifty ended in another state."}, "notes": ["A learned potential took the relaxation's first steps, and DFT finished it. No distortion of lower symmetry was looked for, except any that an order of spins or orbitals brings, so the crystal may be unstable against one.", "The hull is built from a list of measured and predicted phases of these elements, in the same method. Most of those were relaxed by a learned potential and then loosely by DFT, which in a few left the potential's cell as it was.", "In our tests the cohesive energies of 22 transition metals missed by 0.4 eV per atom on average, and a compound carries its elements' errors in proportion.", "A label such as Rb1 counts that element's sites, in the structure's order.", "The formation energy is relative to bcc Rb, bcc Li, bcc Nb and orthorhombic S₈.", "Our list of phases has no other structure of this formula, so none was compared.", "The gap in r²SCAN+rVV10 is typically 20 to 30% too narrow, by our tests."], "structure": {"cell": {"a": 7.022, "b": 11.386, "c": 11.812, "alpha": 71.78, "beta": 87.56, "gamma": 83.17}, "sites": [["Rb", "2i", 0.1748, 0.0967, 0.2535], ["Rb", "2i", 0.2357, 0.6284, 0.7212], ["Rb", "2i", 0.2516, 0.651, 0.3473], ["Rb", "2i", 0.2515, 0.1559, 0.8563], ["Li", "2i", 0.2784, 0.4779, 0.0702], ["Li", "2i", 0.3285, 0.9896, 0.5863], ["Nb", "2i", 0.2761, 0.2745, 0.4864], ["Nb", "2i", 0.2856, 0.7702, 0.9871], ["S", "2i", 0.0308, 0.6628, 0.992], ["S", "2i", 0.0453, 0.1438, 0.5354], ["S", "2i", 0.2313, 0.8984, 0.1008], ["S", "2i", 0.2471, 0.4045, 0.5986], ["S", "2i", 0.2592, 0.379, 0.288], ["S", "2i", 0.3402, 0.8828, 0.7948], ["S", "2i", 0.4409, 0.8527, 0.4672], ["S", "2i", 0.4644, 0.3765, 0.9335]], "relaxed_in": "r²SCAN+rVV10", "before_relaxation": {"source": "a measured one from the Crystallography Open Database", "space_group": "P-1", "cell": {"a": 7.029, "b": 11.392, "c": 11.813, "alpha": 71.76, "beta": 87.88, "gamma": 83.88}, "sites": [["Rb", "2i", 0.184, 0.0978, 0.2497], ["Rb", "2i", 0.235, 0.6245, 0.723], ["Rb", "2i", 0.2514, 0.6507, 0.3484], ["Rb", "2i", 0.2525, 0.1547, 0.856], ["Li", "2i", 0.2743, 0.4755, 0.0705], ["Li", "2i", 0.3219, 0.9861, 0.5844], ["Nb", "2i", 0.2747, 0.2735, 0.4862], ["Nb", "2i", 0.2817, 0.7698, 0.9865], ["S", "2i", 0.0282, 0.6605, 0.9945], ["S", "2i", 0.0412, 0.1444, 0.5317], ["S", "2i", 0.232, 0.8969, 0.1001], ["S", "2i", 0.2462, 0.4024, 0.5983], ["S", "2i", 0.2623, 0.3791, 0.2885], ["S", "2i", 0.3298, 0.8828, 0.7936], ["S", "2i", 0.4453, 0.853, 0.4656], ["S", "2i", 0.4663, 0.373, 0.9375]]}}, "values": {"formation_energy_eV_per_atom": -1.439, "energy_above_hull_meV_per_atom": 0, "cohesive_energy_eV_per_atom": 4.23, "band_gap_eV": 2.63, "gap_is_direct": false, "least_direct_gap_eV": 2.69, "density_g_per_cm3": 2.98, "volume_Å3_per_atom": 27.83, "magnetic_order": "none", "dimensions_of_bonding": 3, "is_polar": false, "nearest_neighbours_Å": {"Nb–S": 2.26, "Li–S": 2.38, "Rb–S": 3.28}, "neighbours": {"Rb1, Rb2 and Rb3": "8 S at 3.28 to 3.88 Å [more S from 4.46 Å]", "Rb4": "7 S at 3.39 to 3.64 Å [1 more S at 4.16 Å]", "Li1": "5 S (4 at 2.47 to 2.58 and 1 at 3.09 Å) [distorted LiS₅ trigonal bipyramid]", "Li2": "4 S (1 at 2.38, 2 at 2.45 and 1 at 2.48 Å) [LiS₄, with angles of 94 to 123°]", "Nb1 and Nb2": "4 S at 2.26 to 2.29 Å [NbS₄ tetrahedron, angles 105 to 113°]", "S1": "1 Nb at 2.27 Å, 2 Li at 2.52 and 3.09 Å and 3 Rb (2 at 3.53 and 1 at 3.57 Å)", "S2, S5 and S6": "1 Nb at 2.27 Å, 1 Li at 2.38 to 2.47 Å and 4 Rb at 3.38 to 3.77 Å", "S3 and S4": "1 Nb at 2.26 to 2.27 Å and 5 Rb at 3.28 to 3.64 Å", "S7": "1 Nb at 2.29 Å, 2 Li at 2.45 and 2.48 Å and 3 Rb (1 at 3.46, 1 at 3.52 and 1 at 3.65 Å)", "S8": "1 Nb at 2.28 Å, 2 Li at 2.50 and 2.58 Å and 3 Rb (2 at 3.44 and 1 at 3.88 Å)"}, "shortest_distances_of_other_pairs_Å": {"Li–Nb": 3.07, "Li–Li": 3.07, "Rb–Li": 3.89, "Rb–Nb": 4.0}, "lowest_mixture_of_other_formulas": [{"formula": "Rb3NbS4", "space_group": "Pnma", "share_of_atoms": 0.667, "formation_energy_eV_per_atom": -1.472, "structure_is_from": "the Materials Project"}, {"formula": "Li3NbS4", "space_group": "I-43m", "share_of_atoms": 0.333, "formation_energy_eV_per_atom": -1.359, "structure_is_from": "the Materials Project"}], "energy_above_that_mixture_meV_per_atom": -5}, "measured": ["Measured at an unlisted temperature: a = 7.029 Å, b = 11.392 Å, c = 11.813 Å, α = 71.76°, β = 87.88° and γ = 83.88° (Journal of Solid State Chemistry 178, 194, 2005; COD 1535648). The relaxed volume is 0.3% smaller. In the measured cell, the relaxed fractional coordinates put every atom within 0.08 Å of its measured place.", "Measured: volume 27.91 Å³/atom (diffraction)."], "notes_on_the_results": {"notes": ["Through its 5 S, Li1 shares edges with 2 Li and 1 Nb, and corners with 3 Nb. Through its 4 S, Li2 shares edges with 1 Li and 1 Nb, and corners with 2 Nb. Through its 4 S, Nb1 shares an edge with 1 Li, and corners with 2 Li. Through its 4 S, Nb2 shares an edge with 1 Li, and corners with 3 Li. That count leaves out Rb.", "The relaxed crystal is itself among the listed phases, one from the Materials Project, and the Materials Project or the COD lists a sample in its space group.", "No moments survive from a start with parallel spins.", "The band gap is indirect, from Γ to the zone-boundary point k = (0.5, 0.5, 0.5). The least direct gap lies at Γ. Here k is in the reciprocal axes of the conventional cell."]}, "run_times": {"relaxation_and_ground_state": ["The learned potential PET-MAD, first guess at the structure, which DFT may not use (32 atoms): 15 s on 4 vCPUs (AMD EPYC).", "r²SCAN+rVV10 single point, 2 runs (32 atoms): 17 s (12 k-points, spin-polarised) and 23 s (54 k-points) on 16 vCPUs (AMD EPYC).", "r²SCAN+rVV10 relaxation (32 atoms, 12 k-points, 6 steps): 20 s on 16 vCPUs (AMD EPYC).", "r²SCAN+rVV10 single point with band energies, 3 runs (32 atoms, 12 k-points): from 11 s (bands at 15 k-points) to 41 s (bands at 82 k-points) on 16 vCPUs (AMD EPYC), summing to 69 s.", "Together these used 35 vCPU-minutes."]}}